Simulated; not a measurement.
{"film": "amorphous InGaZnO₄", "defect": "one added H", "method": "Plane-wave PAW DFT in VASP 6.6.1, with the potentials In_d, Ga_d_GW, Zn, O and H, at 450 eV, in a periodic amorphous cell of about 72 metal atoms, made self-consistent at the one k-point (¼, ¼, ¼). Each run begins with a rough one in PBEsol, which in a charged cell gives a BRMIX warning, as it starts from neutral atoms. Every run is a single point at a structure that r²SCAN relaxed in our DFT code, in a cell that a learned potential had quenched. A defect's structure is a minimum from a search about one site. It needn't be the lowest there, nor its charge the stable one. The cell has one defect for about 100 O, and a uniform background cancels any charge. Its O are matched to the perfect film's by the least movement, which also names any vacant site, and a distance from the defect is from the nearest of that site and its H. r²SCAN and LAK are meta-GGAs, and HSE06 is a screened hybrid. A shift is a core electron's binding energy, as XPS sees it, less its element's mean in the perfect cell. An initial-state shift has no hole, and is that of the depth of r²SCAN's 1s level, for the metals too. A shift with the hole comes from the cost in total energy of taking an electron from one atom's O 1s, In 3d, Ga 2p or Zn 2p shell and out of the cell, while the valence electrons relax, without spin, and the atoms and the other core electrons are held. That cost less the 1s level's depth is set against its mean over eight O, or two atoms of that metal, drawn at random from the perfect cell, and the difference is added to the initial-state shift. A defect's cell is aligned with the perfect one on the levels of the half of the atoms that lie furthest from the defect. The atoms described are any hydroxyl's O, the nearest metal to any H on metal and, where electrons are trapped, the nearby metal or pair of metals whose spheres gain most s electrons in r²SCAN. Beside an H, those must also match the metals that hold the electrons in our DFT code. If that leaves no O or no metal, the most changed one is added, which is that within 4 Å whose 1s level the defect moves most, up or down. In, Ga and Zn count as bonded to O within 2.65, 2.35 and 2.5 Å, and to H within 2.45, 2.2 and 2.25, and H to O within 1.3.", "film's_making": "The film is modelled by 8 cubic, periodic and stoichiometric cells of 168 atoms, with no surface and no hydrogen of their own. A learned potential cooled each from a melt, at 10 K/ps from 1,900 to 700 K, at no pressure. r²SCAN relaxed the cells to zero pressure, though a cube keeps a shear stress of about 1 GPa, and aged them: it put a vacancy (neutral, and +2) or a proton at each O, or a hydride beside each metal atom, relaxed, undid that and relaxed again, and kept any form that was over 0.04 eV lower with no O–O or metal–metal bond. A wider search can still find lower ones. A sputtered or ALD film isn't made so, and its structure may differ.", "known_errors": "An initial-state shift can have the wrong sign beside a defect: in our first 450 or so defects, r²SCAN's hole added 0.4 to 1.0 eV at a hydroxyl, and took 0.3 to 1.0 eV from a metal with trapped electrons, 0.2 ± 0.1 from a hydride's metal and 0.1 ± 0.2 from an O beside a vacancy. Beside a charged defect that was alone, with no free carriers, the shifts would be roughly 0.2 eV higher for each positive charge and lower for each negative one, which can be 100% of them, and that isn't added. The few drawn atoms leave the zero of the shifts with a hole unsure by about 0.04 eV, or 8% of a shift of 0.5 eV. In five defects' cells, a cutoff of 600 eV or four k-points moved r²SCAN's shifts by at most 0.01 eV, or 2% of their mean size. Between gases, such shifts were within about 5% of those of PySCF with all electrons, though each metal had only two or three gases. No larger cell was tried, and no second code has repeated a film.", "lab_check": "Against hydroxyls' measured O 1s shifts in eight crystalline hydroxides and oxyhydroxides, r²SCAN's were 14% (0.16 eV) off on average, mostly too small, which passes our bar of 25%. LAK's and HSE06's were 12% off. In amorphous InGaZnO₄, ZnGa₂O₄ and ZnAl₂O₄, seven separations of O 1s from a metal's line, less the same in that metal's own oxide, were 92% (0.23 eV) off in r²SCAN, which misses that bar, though the sources themselves scatter by 0.1 to 0.3 eV. The shifts of metal–metal bonds in GaSe and InSe had the right sign and were 33% too small, but are too few for a test. No shift at a vacancy or a hydride was checked.", "series": "XPS shifts: added H atoms in amorphous InGaZnO₄", "cell": {"name": "cell 5, site 92", "atoms_with_no_defect": "In24 Ga24 Zn24 O96", "side_Å": 12.84, "film's_density_g/cm³": 5.84}, "charge": "+1", "hydrogen_is": "a hydroxyl", "atoms_within_4_Å_of_the_defect_or_described_below,_by_their_numbers_in_this_cell,_xyz_in_Å": "H 168: 0.00 0.00 0.00; O 136: -0.16 -0.96 0.05; O 143: 0.62 1.60 0.88; Ga 31: -0.10 -1.18 1.96; Zn 65: 2.18 0.37 0.93; O 92: -0.68 1.17 -2.07; Zn 53: 1.38 -1.98 -1.07; In 12: -0.46 2.70 -0.54; In 4: -2.46 0.18 -1.37; O 166: -2.36 1.84 0.13; O 72: 1.51 -0.52 2.55; O 120: -1.53 -0.24 2.62; O 123: 2.84 -1.28 0.07; O 77: 0.40 -1.42 -2.86; Ga 32: 0.38 0.35 -3.34; Zn 70: -2.95 0.61 1.60; O 99: -3.64 -0.62 0.14; O 98: -0.13 -3.06 2.07; O 140: 3.44 1.39 -0.19; In 1: 0.92 3.10 2.23; O 164: -2.16 -3.13 -1.16", "about_this_form": ["The film doesn't go back once this defect is undone, so its changes include a lasting rearrangement."], "atoms": [{"line": "O 1s of atom 136", "is": "a hydroxyl's O", "neighbours_(and_how_many_O_each_metal_has)": "Ga at 1.92 Å (4 O), Zn at 2.16 Å (5 O); H at 0.975 Å", "from_the_defect_Å": 0.97, "in_the_perfect_film": "Ga at 1.83 Å (4 O), Zn at 2.07 Å (5 O), In at 2.25 Å (6 O)", "moved_from_there_Å": 0.41, "initial-state_shift_in_r²SCAN_eV": 0.54, "of_which_the_change_from_the_perfect_film_eV": 0.87, "shift_with_the_hole_eV": {"r²SCAN": 1.11, "LAK": 1.24, "HSE06": 1.11}}, {"line": "Zn 2p of atom 65", "is": "the most changed metal within 4 Å", "neighbours": "O at 1.97, 1.97, 1.97 and 1.99 Å; nearest metal Ga at 2.95 Å", "from_the_defect_Å": 2.4, "in_the_perfect_film": "O at 1.91, 1.95, 2.02 and 2.18 Å; nearest metal Ga at 2.64 Å", "moved_from_there_Å": 0.14, "initial-state_shift_in_r²SCAN_eV": -0.14, "of_which_the_change_from_the_perfect_film_eV": -0.88, "shift_with_the_hole_eV": {"r²SCAN": -0.32, "LAK": -0.35, "HSE06": -0.33}}], "other_atoms_within_4_Å": {"columns": "the atom (and its neighbours), its distance from the defect in Å, its initial-state shift in r²SCAN, and the change in that from the perfect film, in eV", "rows": ["O 143 (In2Zn, was In2GaZn) 1.92 -0.39 -1.08", "Ga 31 (4 O) 2.29 -0.17 -0.08", "O 92 (In3Ga) 2.47 0.29 0.09", "Zn 53 (5 O) 2.64 0.01 -0.25", "In 12 (6 O) 2.79 -0.38 -0.25", "In 4 (5 O, was 6 O) 2.83 0.07 0.29", "O 166 (In2Zn2) 2.99 -0.45 0.11", "O 72 (GaZn2, was GaZn3) 3.01 -0.57 -0.75", "O 120 (InGaZn) 3.05 -0.31 -0.06", "O 123 (In2Zn2) 3.12 -0.53 -0.45", "O 77 (GaZn3) 3.22 0.32 -0.14", "Ga 32 (4 O) 3.38 0.25 -0.07", "Zn 70 (4 O) 3.41 -0.04 0.11", "O 99 (InZn3) 3.70 0.08 0.05", "O 98 (Ga2Zn, was GaZn2) 3.70 0.21 0.50", "O 140 (InGaZn) 3.71 -0.29 -0.33", "In 1 (5 O) 3.93 0.07 -0.20", "O 164 (InZn3) 3.97 -0.36 -0.11"]}, "initial-state_shifts_in_r²SCAN_of_the_cell's_95_O_other_than_a_hydroxyl's": {"mean_change_from_the_perfect_film_of_the_11_within_4_Å_eV": -0.2, "greatest_eV": {"here": 0.83, "at_the_same_sites_in_the_perfect_film": 0.68}, "number_over_+0.8_eV": {"here": 1, "at_the_same_sites_in_the_perfect_film": 0}}, "rough_addition_to_the_shifts_beside_the_defect_if_it_were_alone,_with_no_background_or_free_carriers,_as_a_point_charge_in_the_film's_calculated_static_permittivity_eV": 0.2, "mean_seconds_for_one_hole_on_16_vCPUs,_with_the_last_two_starting_from_r²SCAN's_orbitals": {"the start in PBEsol": 262, "r²SCAN": 466, "LAK": 456, "HSE06": 2842}, "run_times": ["r²SCAN ground state, with core levels and field gradients, in VASP, 2 runs (168 to 169 atoms): 502 to 997 s each on 16 vCPUs (AMD EPYC, Intel Xeon).", "single points with a core hole in r²SCAN, then LAK, then HSE06, in VASP, 2 runs (169 atoms): 3,472 to 4,582 s each on 16 vCPUs (AMD EPYC, Intel Xeon).", "LAK ground state, with core levels and field gradients, in VASP (169 atoms): 2,066 s on 16 vCPUs (Intel Xeon).", "HSE06 ground state, with core levels and field gradients, in VASP (169 atoms): 2,306 s on 16 vCPUs (AMD EPYC)."]}